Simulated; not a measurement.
{"film": "RuSi", "face": "CsCl-type RuSi(110)", "precursor": "Ru3(CO)12", "co_reactants": ["SiH4"], "about": "A calculated cycle of thermal atomic layer deposition (ALD), in growth on one face of the film itself, so it says nothing of nucleation on another material. Its values are calculated, and use a measurement only where they say so. The precursor and the process may never have been tried, and volatility wasn't calculated. * marks an adsorbed species, (g) a gas and (s) a solid. Formulas show which atoms are joined, and no multiple bonds.", "caveat": "In rev-vdW-DF2's tests of this slab with Cl, CO and an adatom, a finer k-mesh than the energies' moved an energy of adsorption by up to 0.03 eV (1.5%), a wider cell (where the site was the same) by 0.02 eV (1.1%), and more held layers by 0.04 eV (2.2%), where the percentages are of those energies' mean size. The film is taken to be this form of the crystal, though it may grow in another, or be amorphous.", "series": ["Thermal ALD on CsCl-type RuSi(110) with SiH4, in which the metal's precursor changes", "Thermal ALD on CsCl-type RuSi(110) from Ru3(CO)12, in which the co-reactant changes", "Thermal ALD from Ru3(CO)12 and SiH4, in which the film or its face changes"], "conditions": "Ru3(CO)12 at 10 Pa for 2 s, then SiH4 at 100 Pa for 10 s, each followed by 5 s in vacuum. Single Ru(CO)4 units are in equilibrium with larger molecules, which are taken to land as such units with no barrier.", "method": {"slab": "The slab was cut from the crystal at rev-vdW-DF2's lattice (a = 2.931 Å), and is 6.3 Å thick, with its lowest 50% of atoms held and Ru and Si outermost. In rev-vdW-DF2 it had the lowest surface energy of 8 endings of 5 low-index faces that aren't polar, each in its smallest cell, at chemical potentials midway between those of the film's equilibria with its two neighbouring solids.", "dft": "Plane-wave PAW DFT in our DFT code. Each adsorbed fragment and each step was calculated alone on a slab about 11 to 14 Å wide. Learned potentials proposed poses and paths, and rev-vdW-DF2 gave the structures and the adsorbates' harmonic vibrations. r²SCAN+rVV10, optB88-vdW and RPBE are single points on those. optB88-vdW is close kin to rev-vdW-DF2, so their agreement shows little. RPBE has no dispersion, and can leave a molecule unbound on those structures, which acts as a false barrier to its landing, so its kinetics means little for bulky precursors.", "network": "The steps were listed by rule: the loss of each ligand, the scissions of small fragments, chosen transfers of H and of ligands, and the ways to volatile products. A step outside that list may be faster. A metal complex or silane that any of our cycles doses is taken only in the pose in which it lands, even where a step makes it on the face. Some have a form that is lower by 0.2 to about 2 eV, so such a step can be far too slow. No step here joins C* to C2*, which can matter. ", "rates": "Harmonic transition-state theory, on the adsorbates' own modes less a saddle's lowest, with those under 50 cm⁻¹ raised to that, and ideal gases with their full entropy. There's no tunnelling, and equivalent paths count once. Diffusion and a molecule's landing in its adsorbed state are assumed to have no barrier. An atom joins or leaves a solid, with no barrier, as a bare adatom. On a flat face a lone one usually lies well above the solid, so the last ligand may leave more easily at a real step or island. A metal atom can also do so with one of the face's O, as at a kink, and in a further run with one halogen. Either can give etching, which may or may not be real. Where DFT's layers of a compound film's own elements, or of Al or Zn, gather into islands, atoms also pass straight between those and the solids, which can speed etching as well as growth, though a step's values are a lone adatom's. Other atoms first have to leave theirs.", "simulation": "Our own mean-field rate equations, with 15 sites a nm² and nothing fitted to measurements, ran from the clean face for up to 100 cycles. Residues can go on building up for thousands, so even a growth that isn't marked as still changing may later fall, or stop. By-products never return, one with a metal, Si or B but no C or H leaves no faster than its vapour pressure in that functional allows (where it isn't also a reactant, and the calculated solids and 100 Pa of O2 can make it up; RPBE's is often many powers of ten above the others', and can give false etching), and the face keeps its structure. In a cycle, residues stay on top and block the face, and a solid that their chemical potentials favour is only noted. The precursor was also run by itself, on the steps that all its cycles on this face share, and once more with its metal's carbides, nitrides, oxides and phosphides free to grow and one atomic layer of the film within reach. Any carbon of its own can also become graphite, with no barrier, in a third such run, and in no other. In those three its own O, and its N except on a nitride, are crowded as its other fragments are. No other solid has a surface of its own, so the model can miss the growth of an oxide that ends a real window. The cycles ended sooner only where they repeated exactly, or were very slow to integrate. Any others are marked as still changing if their deposit varied by over 5% plus 0.005 atoms a nm² in the last 30, unless they swing. A swing's mean can depend on the time steps. The metal and each calculated compound of the film's two elements can grow, with no barrier to nucleation or to mixing, though a bare metal atom reaches a compound only through its pure solid, and one atomic layer of the earlier film can react in each cycle, or in the whole of a reactant's run by itself. Many windows rest on that depth. Si or B that nothing takes up stays adsorbed, so its dose limits itself by assumption. Bare foreign adatoms that are under 1e-20 a site name no solid, unless the face also holds islands of them, or bare carbon chains.", "crowding": "A fragment's binding weakens as in DFT's layers of it, or of one with the same two or more atoms other than H, and steeply beyond the densest, which a small cell can make too sharp for a large ligand. Any other, and NH3, is raised by the layer's spreading pressure times its van der Waals footprint, and if it's volatile by at most its binding. Any attraction in DFT's layers is left out, unless single atoms gather into islands. A gas with a calculated vapour pressure counts as volatile above 1e-4 Pa, a sharp switch that can itself start or stop the growth. Only this cycle's own layers lend their curves, so another cycle on this face may crowd the same fragment differently. A molecule that may lie on top of the layer takes almost no room, so one that evaporates slowly can pile up past a layer. A metal complex's saddle is raised as its reactants are, and any other by the mean of its two sides. There are no hydrogen bonds between unlike species, so NH3 and H2O are hindered too much. In 5678 of our rev-vdW-DF2 calculations of a fragment or a saddle in a layer of another, made after this rule was chosen, the mean rise was 0.52 eV, and 0.80 eV by this rule, whose mean error was 0.50 eV (77% of the rises' mean size). 40% of those layers were of O, CO, Cl or F, and 75% on pure metals. A full layer can jam, since a step's products need their whole size in it, which can give a false lack of growth. Growth can be very sensitive to those sizes: making one residue 7% smaller cut one cycle's a hundredfold, and giving fragments that differ only in H their own sizes, in place of one, moved some onsets by over 200 K, in several functionals alike. The model also assumes that H crowds only H, that bare metal atoms crowd only each other, that a co-reactant's own O, N, halogen, Si, B, Al or Zn species crowd only each other (but for O beside a halide or oxide precursor), and that all the rest crowd each other. In DFT's layers those groups do crowd each other. The assumption stands in for a real layer's defects and for reactions on top of it, so the groups' amounts can add up to more than a real face holds. One further run has a single group."}, "checks_against_measurements": ["This model missed our pass mark against published processes (70% of each outcome right, and temperatures within 50 K, better than guessing their median and 75% in order). So did an earlier version, whose cases guided its changes. It ran at its own doses, on flat faces, and is fitted to no case, but wasn't built blind to any. Growth counted, self-limited or not, at any temperature that the paper tried, unless one foreign solid stayed favoured. The figures are rev-vdW-DF2's. Its new cases are too few for a pass. Of 6 processes that grew the metal, it grew it in 3, but all of those are just old cases with one more dose. In 6 that grew an oxide or a nitride, it grew no metal, but nothing else either. For 7 precursors, its temperatures of decomposition were a mean 219 K from the published ones (42% of the absolute temperature; +162 K with its sign), or 120 K (23%; +40 K) if their carbon can become graphite, against 85 K for guessing their median. Many of the published ones are only upper bounds, and one is disputed. On the old cases, which are no test of the changes, it grew the metal in 19 of the 24 that did (RPBE in 4, and rev-vdW-DF2 in 2 if every adsorbate crowds every other), and wrongly in 3 of the 11 that didn't. It was off by 78 K (16%; +58 K) in 18 lowest reported temperatures of growth, against 47 K for guessing, and by 267 K (50%; +255 K) in 8 of decomposition, or 126 K (24%; +37 K) with graphite, against 86 K. Temperatures outside 50 to 650 °C count as those ends, and without graphite 9 of the 15 precursors didn't decompose below 650 °C. Most of the processes that grew the metal burn the ligands of Ru, Rh or Ir, and none confirms the model's growth from a chloride, or of a silicide or an aluminide.", "Against the tabulated enthalpies of 26 whole reactions of 12 precursors (halides, carbonyls and RuO₄), for each molecule of precursor, the mean absolute error was 1.57 eV (47% of the mean size) in rev-vdW-DF2, 1.59 (47%) in r²SCAN+rVV10, 1.94 (57%) in optB88-vdW and 1.76 (52%) in RPBE. Every one was too far uphill in every method, so the methods' spread doesn't show this error. VASP repeated three of them in all but RPBE, and was a further 0.05 to 0.36 eV uphill (2% to 13% of the error). In rev-vdW-DF2, 93 differences between them of over 0.3 eV (5.1 on average) were 15% off, and 95% had the right sign. So rev-vdW-DF2 missed our pass mark (0.5 eV and 15%). For 3 that burn two precursors' ligands, the mean absolute error was 5.53 eV (8.9% of the mean size) in rev-vdW-DF2, 4.46 (7.1%) in r²SCAN+rVV10, 5.67 (9.1%) in optB88-vdW and 4.88 (7.8%) in RPBE. So rev-vdW-DF2 missed our pass mark (the same).", "Against 15 barriers of small molecules on Ru, Rh, Ir and NiAl, derived from measurements (three are those of functionals that match molecular beams, one of them RPBE), the mean absolute error was 0.41 eV (46% of the mean size) in rev-vdW-DF2, 0.50 (55%) in r²SCAN+rVV10, 0.35 (39%) in optB88-vdW and 0.16 (18%) in RPBE. On average rev-vdW-DF2 put the 7 from the gas 0.56 eV (77%) too low, the 5 splittings on the surface 0.29 eV (31%) too low and the 3 recombinations 0.28 eV (22%) too high. In rev-vdW-DF2, 29 differences between them of over 0.2 eV (0.87 on average) were 58% off, and 86% had the right sign. So rev-vdW-DF2 missed our pass mark (0.2 eV and 25%, with differences under 50% off and 85% right in sign). RPBE met it. Trends between faces are barely tested. No measured case had a halogen, a precursor or a large ligand, or was on Mo or a silicide.", "Against 9 binding energies of H, O and small molecules on Ru, Rh and Ir, derived from measurements, the mean absolute error was 0.33 eV (29% of the mean size) in rev-vdW-DF2, 0.49 (43%) in r²SCAN+rVV10, 0.33 (29%) in optB88-vdW and 0.29 (25%) in RPBE. In rev-vdW-DF2, all of them were too strong. RPBE's error is mostly that of NH₃ and two alkanes, which it binds too weakly or not at all. In rev-vdW-DF2, 7 differences between them of over 0.2 eV (0.61 on average) were 25% off, and 100% had the right sign. So rev-vdW-DF2 missed our pass mark (0.2 eV and 25%, with differences under 50% off and 85% right in sign). Trends between faces are barely tested. No measured case had a halogen, a precursor or a large ligand, or was on Mo or a compound."], "this_network": {"fragments": 41, "steps": {"with a saddle": 57, "with no saddle on their lowest proposed path": 2, "with an estimated top": 1}, "layers": 14}, "how_steps_are_given": "Each functional's list is the reaction energy and the barrier (electronic, in eV), and log10 of the rate constant per second at 200, 300 and 400 °C. All are for the bare face, and count from reactants that lie apart, so crowding changes them. A rate is the constant times each reactant's coverage, and a landing's is for one site at its dose's pressure. The bonds and the prefactor are rev-vdW-DF2's, and the prefactor goes with the electronic barrier at 300 °C. The lists of fastest steps rank only scissions, chosen transfers and desorption, and not additions or most other reverse steps, which may be faster.", "cycle": {"simulation": "rev-vdW-DF2's at 100 °C", "outcome": "unlimited growth, off the film's composition", "its last cycle's balance for each Ru atom, to two figures, without traces but with side reactions, which an endless supply of gas can make huge": "0.33 Ru3(CO)12(g) + 1.5 SiH4(g) → 0.5 Ru2Si3(s) + 4 CO(g) + 3 H2(g)", "route": "One closed route along that cycle's net flows, for one unit of Ru2Si3. Others run beside it, so its net reaction needn't be the balance.", "net": {"reaction": "2/3 Ru3(CO)12(g) + 3 SiH4(g) → Ru2Si3(s) + 8 CO(g) + 6 H2(g)", "electronic energy, and free energy at 200, 300 and 400 °C with each gas at 1 bar, in eV": {"rev-vdW-DF2": [2.79, -4.33, -5.68, -7.02], "r²SCAN+rVV10": [3.2, -3.92, -5.27, -6.61], "optB88-vdW": [3.24, -3.88, -5.23, -6.57], "RPBE": [2.51, -4.62, -5.96, -7.3]}, "agreement": "The functionals agree on the sign at 300 °C, where they differ by up to 0.73 eV, or 13% of its mean size.", "by_other_methods": {"about": "Enthalpy at 298 K, partly from measurement. The gases and the solid's free atoms are in each method, in Gaussians, with rev-vdW-DF2's vibrations. The atoms condense by their elements' measured enthalpies of sublimation (CRC Handbook, 2000), and a compound forms from its elements in rev-vdW-DF2. It has no spin–orbit coupling, whose lowering of a heavy atom would put deposition further downhill. No rate or simulation uses it. Against the tabulated enthalpies of 12 reductions of gaseous halides and oxides by H₂, the mean absolute error was 0.46 eV (20% of the mean size) in ωB97M-V, 0.55 (23%) in ωB97M(2) and 0.35 (15%) in CCSD(T). So ωB97M-V missed our pass mark (0.5 eV and 15%). On the 26 reactions by which the slabs' methods were checked, the mean absolute error was 0.72 eV (21% of the mean size) in ωB97M-V, 0.85 (25%) in ωB97M(2) and 0.32 (9.4%) in CCSD(T). On the 3 that burn ligands, the mean absolute error was 1.68 eV (2.7% of the mean size) in ωB97M-V, 1.68 (2.7%) in ωB97M(2) and 0.32 (2.1%) in CCSD(T) (on the 1 that gave a value). No scored case had Rh or Ir.", "enthalpy_at_25_°C_eV": {"ωB97M-V": -0.69, "ωB97M(2)": 1.41}}}, "doses": [{"dose": "Ru3(CO)12", "sum": "2/3 Ru3(CO)12(g) + 3 Si* → Ru2Si3(s) + 8 CO(g)", "steps": [{"step": "Ru3(CO)12(g) → 3 Ru(CO)4*", "times": "2/3", "rev-vdW-DF2": [-6.36, 0.0, 3.5, 3.4, 1.7], "r²SCAN+rVV10": [-6.92, 0.0, 3.5, 3.5, 3.3], "optB88-vdW": [-6.05, 0.0, 3.5, 3.4, 1.8], "RPBE": [-3.38, 0.0, -3.2, -6.9, -9.4]}, {"step": "Ru(CO)4* → Ru(CO)3* + CO*, with no saddle by assumption", "times": "2", "note": "Many starts of Ru(CO)4* fell apart as they relaxed on the learned potential PET-MAD, so the simulation lets it split and rejoin with no saddle, beside any path that has one. DFT didn't test that.", "reaction_energy_eV": {"rev-vdW-DF2": -0.4, "r²SCAN+rVV10": -0.4, "optB88-vdW": -0.38, "RPBE": -0.4}}, {"step": "Ru(CO)3* → Ru(CO)2* + CO*", "times": "2", "rev-vdW-DF2": [-0.2, 0.63, 5.8, 7.0, 7.9], "r²SCAN+rVV10": [-0.27, 0.64, 5.7, 6.9, 7.8], "optB88-vdW": [-0.19, 0.58, 6.4, 7.5, 8.3], "RPBE": [-0.26, 0.46, 7.6, 8.5, 9.2], "bonds_at_the_saddle": "Ru–C 2.52 Å", "log10_prefactor": 12.6}, {"step": "Ru(CO)2* → Ru(CO)* + CO*", "times": "2", "rev-vdW-DF2": [0.44, 0.69, 5.6, 6.9, 7.8], "r²SCAN+rVV10": [0.44, 0.71, 5.4, 6.7, 7.6], "optB88-vdW": [0.41, 0.7, 5.5, 6.8, 7.7], "RPBE": [0.29, 0.77, 4.8, 6.2, 7.2], "bonds_at_the_saddle": "Ru–C 2.29 Å", "log10_prefactor": 13.0}, {"step": "Ru(CO)* → Ru* + CO*", "times": "2", "rev-vdW-DF2": [0.25, 0.47, 7.4, 8.2, 8.8], "r²SCAN+rVV10": [0.13, 0.52, 6.9, 7.8, 8.5], "optB88-vdW": [0.26, 0.52, 6.9, 7.8, 8.5], "RPBE": [0.28, 0.7, 5.0, 6.3, 7.1], "bonds_at_the_saddle": "Ru–C 2.37 Å", "log10_prefactor": 12.4}, {"step": "CO* → CO(g)", "times": "8", "rev-vdW-DF2": [1.77, 1.77, -2.3, 0.8, 3.0], "r²SCAN+rVV10": [1.87, 1.87, -3.4, -0.1, 2.2], "optB88-vdW": [1.72, 1.72, -1.7, 1.3, 3.4], "RPBE": [1.4, 1.4, 1.7, 4.1, 5.7], "log10_prefactor": 16.4}, {"step": "Ru* → Ru(s)", "times": "2", "reaction_energy_eV": {"rev-vdW-DF2": -1.86, "r²SCAN+rVV10": -1.65, "optB88-vdW": -1.77, "RPBE": -1.63}}, {"step": "2/3 Ru(s) + Si* → 1/3 Ru2Si3(s)", "times": "3", "reaction_energy_eV": {"rev-vdW-DF2": -1.12, "r²SCAN+rVV10": -1.31, "optB88-vdW": -1.09, "RPBE": -1.26}}]}, {"dose": "SiH4", "sum": "3 SiH4(g) → 6 H2(g) + 3 Si*", "steps": [{"step": "SiH4(g) → SiH4*", "times": "3", "rev-vdW-DF2": [-1.57, 0.0, 5.2, 5.1, 5.1], "r²SCAN+rVV10": [-1.78, 0.0, 5.2, 5.1, 5.1], "optB88-vdW": [-1.37, 0.0, 5.2, 5.1, 5.1], "RPBE": [-0.94, 0.0, 5.2, 5.1, 5.1]}, {"step": "SiH4* → SiH3* + H*, with no saddle by assumption", "times": "3", "note": "Many starts of SiH4* fell apart as they relaxed on the learned potential PET-MAD, so the simulation lets it split and rejoin with no saddle, beside any path that has one. DFT didn't test that.", "reaction_energy_eV": {"rev-vdW-DF2": 0.0, "r²SCAN+rVV10": 0.05, "optB88-vdW": -0.03, "RPBE": 0.03}}, {"step": "SiH3* → SiH2* + H*", "times": "3", "rev-vdW-DF2": [0.3, 0.61, 7.8, 8.9, 9.6], "r²SCAN+rVV10": [0.36, 0.72, 6.7, 7.9, 8.8], "optB88-vdW": [0.3, 0.64, 7.5, 8.6, 9.4], "RPBE": [0.33, 0.67, 7.2, 8.4, 9.2], "bonds_at_the_saddle": "Si–H 3.53 Å", "log10_prefactor": 14.2}, {"step": "SiH2* → SiH* + H*", "times": "3", "rev-vdW-DF2": [0.11, 0.44, 9.3, 10.0, 10.5], "r²SCAN+rVV10": [0.06, 0.43, 9.4, 10.1, 10.6], "optB88-vdW": [0.2, 0.55, 8.2, 9.1, 9.7], "RPBE": [0.21, 0.57, 8.0, 9.0, 9.6], "bonds_at_the_saddle": "Si–H 3.46 Å", "log10_prefactor": 13.9}, {"step": "SiH* → Si* + H*", "times": "3", "rev-vdW-DF2": [0.17, 0.42, 9.6, 10.3, 10.8], "r²SCAN+rVV10": [0.28, 0.58, 8.0, 9.0, 9.7], "optB88-vdW": [0.19, 0.46, 9.2, 9.9, 10.5], "RPBE": [0.26, 0.51, 8.6, 9.5, 10.1], "bonds_at_the_saddle": "Si–H 2.82 Å", "log10_prefactor": 14.0}, {"step": "2 H* → H2*", "times": "6", "rev-vdW-DF2": [0.1, 0.2, 10.9, 11.2, 11.5], "r²SCAN+rVV10": [0.07, 0.17, 11.2, 11.5, 11.7], "optB88-vdW": [0.12, 0.24, 10.4, 10.8, 11.2], "RPBE": [0.05, 0.16, 11.3, 11.6, 11.8], "bonds_at_the_saddle": "H–H 1.32 Å", "log10_prefactor": 12.9}, {"step": "H2* → H2(g)", "times": "6", "rev-vdW-DF2": [0.35, 0.35, 11.5, 12.1, 12.4], "r²SCAN+rVV10": [0.48, 0.48, 10.1, 10.9, 11.4], "optB88-vdW": [0.26, 0.26, 12.5, 12.8, 13.1], "RPBE": [0.13, 0.13, 13.0, 13.1, 13.1], "log10_prefactor": 15.1}]}]}, "competing_reactions": {"fastest_steps_of_each_reactant_and_ligand": {"Ru(CO)4*": [{"step": "Ru(CO)4* → Ru(CO)3* + CO*, with no saddle by assumption", "values": "as above"}, {"step": "Ru(CO)4* → Ru(CO)3* + CO*", "note": "Its lowest proposed path had no saddle. Any further barrier is the height of a pose on that path over the lowest one.", "rev-vdW-DF2": [-0.4, 0.32, 9.9, 10.6, 11.0], "r²SCAN+rVV10": [-0.4, 0.38, 9.2, 10.0, 10.6], "optB88-vdW": [-0.38, 0.3, 10.1, 10.7, 11.2], "RPBE": [-0.4, 0.29, 10.2, 10.8, 11.2], "log10_prefactor": 13.4}, {"step": "Ru(CO)4* → Ru(CO)4(g)", "rev-vdW-DF2": [3.34, 3.34, -16.8, -10.8, -6.5], "r²SCAN+rVV10": [3.69, 3.69, -20.6, -13.9, -9.2], "optB88-vdW": [3.24, 3.24, -15.7, -9.9, -5.8], "RPBE": [1.85, 1.85, -0.9, 2.4, 4.6], "log10_prefactor": 18.6}], "SiH4*": [{"step": "SiH4* → SiH3* + H*, with no saddle by assumption", "values": "as above"}, {"step": "SiH4* → SiH3* + H*", "rev-vdW-DF2": [0.0, 0.35, 10.1, 10.7, 11.2], "r²SCAN+rVV10": [0.05, 0.44, 9.2, 9.9, 10.5], "optB88-vdW": [-0.03, 0.36, 10.1, 10.7, 11.2], "RPBE": [0.03, 0.41, 9.6, 10.3, 10.8], "bonds_at_the_saddle": "Si–H 3.26 Å", "log10_prefactor": 13.9}, {"step": "SiH4* → SiH4(g)", "rev-vdW-DF2": [1.57, 1.57, -0.4, 2.4, 4.4], "r²SCAN+rVV10": [1.78, 1.78, -2.7, 0.5, 2.8], "optB88-vdW": [1.37, 1.37, 1.7, 4.2, 5.9], "RPBE": [0.94, 0.94, 6.3, 7.9, 9.1], "log10_prefactor": 16.2}], "CO*": [{"step": "CO* → CO(g)", "values": "as above"}, {"step": "CO* → C* + O*", "rev-vdW-DF2": [0.97, 2.82, -17.4, -12.3, -8.6], "r²SCAN+rVV10": [0.8, 2.87, -17.9, -12.6, -9.0], "optB88-vdW": [0.95, 2.78, -16.9, -11.9, -8.3], "RPBE": [1.68, 3.33, -22.9, -16.8, -12.5], "bonds_at_the_saddle": "C–O 1.84 Å", "log10_prefactor": 12.5}]}, "the_precursor_alone": {"about": "One dose and purge of the precursor on the clean face at 400 °C, in rev-vdW-DF2's simulation.", "gases_given_off_less_taken_up_per_nm2": {"CO(g)": 560000, "Ru(CO)4(g)": -140000, "Ru3(CO)12(g)": -1600}, "left_on_each_nm2": {}, "one_of_its_routes": "Ru(CO)4(g) → Ru(s) + 4 CO(g)", "steps": [{"step": "Ru(CO)4(g) → Ru(CO)4*", "rev-vdW-DF2": [-3.34, 0.0, 0.7, 2.8, 3.7], "r²SCAN+rVV10": [-3.69, 0.0, -1.1, 1.3, 2.9], "optB88-vdW": [-3.24, 0.0, 0.6, 2.7, 3.7], "RPBE": [-1.85, 0.0, 3.7, 3.7, 3.7]}, {"step": "Ru(CO)4* → Ru(CO)3* + CO*, with no saddle by assumption", "values": "as above"}, {"step": "Ru(CO)3* → Ru(CO)2* + CO*", "values": "as above"}, {"step": "Ru(CO)2* → Ru(CO)* + CO*", "values": "as above"}, {"step": "Ru(CO)* → Ru* + CO*", "values": "as above"}, {"step": "CO* → CO(g)", "times": "4", "values": "as above"}, {"step": "Ru* → Ru(s)", "values": "as above"}]}, "by_thermodynamics": {"about": "Each reactant's most favourable overall reaction by itself or with the film, whatever its rate, among the calculated solids and this network's gases, by rev-vdW-DF2's free energy at 300 °C.", "Ru3(CO)12": {"reaction": "6 RuSi(s) + Ru3(CO)12(g) → 6 SiO2(s) + 9 Ru(s) + 12 C(s)", "electronic energy, and free energy at 200, 300 and 400 °C with each gas at 1 bar, in eV": {"rev-vdW-DF2": [-27.59, -24.07, -23.39, -22.7], "r²SCAN+rVV10": [-29.82, -26.29, -25.62, -24.93], "optB88-vdW": [-29.48, -25.96, -25.29, -24.59], "RPBE": [-20.37, -16.85, -16.18, -15.48]}, "agreement": "The functionals agree on the sign at 300 °C, where they differ by up to 9.44 eV, or 42% of its mean size."}, "SiH4": {"reaction": "2 RuSi(s) + SiH4(g) → Ru2Si3(s) + 2 H2(g)", "electronic energy, and free energy at 200, 300 and 400 °C with each gas at 1 bar, in eV": {"rev-vdW-DF2": [-0.82, -1.31, -1.4, -1.49], "r²SCAN+rVV10": [-0.67, -1.16, -1.25, -1.34], "optB88-vdW": [-0.82, -1.3, -1.39, -1.49], "RPBE": [-0.56, -1.05, -1.14, -1.23]}, "agreement": "The functionals agree on the sign at 300 °C, where they differ by up to 0.26 eV, or 20% of its mean size."}}, "decomposition_in_the_gas": {"method": "Single points in Gaussian bases in our DFT code, on PBE0-D3(BJ) structures, for the single steps that a search with the learned potential OrbMol-v2 found likeliest. Saddles have transition-state theory's rates, and bonds that break without one a ceiling, from rejoining at every collision. The rates are for 10 Pa of the vapour in 100 Pa of N2, and are forward ones alone, so less is lost where the products rejoin. Surfaces, chains and routes of several steps aren't counted, and can be far faster. Against 5 measured rates of silanes' and aluminium alkyls' eliminations at high pressure, the rates were off by a mean factor of 18.1 in ωB97M-V, 19.8 in PBE0-D3(BJ) and 86.0 in r²SCAN-D4. As free-energy barriers, in ωB97M-V, 8 differences between them of over 0.2 eV (0.68 on average) were 29% off, and 100% had the right sign. So ωB97M-V missed our pass mark (tenfold, with differences under 50% off and 85% right in sign). No transition metal's rate was checked, nor the slowing at low pressure. These rates aren't in the simulation.", "Ru3(CO)12": {"fastest_at_400_°C": "Ru(CO)4 → Ru(CO)3 + CO", "log10 of a ceiling on the calculated channels' forward rate per second at 200, 300 and 400 °C": {"ωB97M-V": [-1.8, 1.8, 3.9], "PBE0-D3(BJ)": [0.5, 3.7, 4.4], "r²SCAN-D4": [1.1, 4.1, 5.3], "ωB97M(2)": [-1.0, 2.4, 4.8]}, "notes_on_the_results": {"doubts": ["The splitting of Ru3(CO)12 isn't counted as decomposition. In ωB97M-V, under 0.1% of the formula units in 10 Pa are single Ru(CO)4 at 100 °C, and 94.7% at 400 °C. The total lacks their reactions with each other, and the oligomers' own channels, but for a neutral ligand's loss."]}}, "SiH4": {"fastest_at_400_°C": "SiH4 → SiH2 + H2", "doubts": ["This molecule is one of the check's. At 837 °C and high pressure, ωB97M-V's rate for single molecules is 7.4 times too slow."], "log10 of the calculated channels' forward rate per second at 200, 300 and 400 °C": {"ωB97M-V": [-13.9, -9.4, -6.3], "PBE0-D3(BJ)": [-14.8, -10.2, -6.9], "r²SCAN-D4": [-15.2, -10.5, -7.2], "ωB97M(2)": [-14.9, -10.2, -7.0], "CCSD(T)": [-14.4, -9.8, -6.7]}}}}, "simulated_growth": {"about": "Simulated every 25 °C. Growth is the metal's atoms a nm² in the last cycle, and counts from 0.15. It's unlimited, as in chemical vapour deposition, if it's over 30 or if a dose of the precursor by itself still deposits over a quarter as much after 200 to 1,900 s of it, on the shared steps, which lack any traps or routes that this cycle's add. That deposit may then still be changing, by tenfold or more. What one reactant deposits otherwise is named at about that share, and etching is a net loss of the metal. Such rates assume an endless supply of gas. Self-limited growth needn't be saturated, since the cycle may clear the residues that stop a reactant by itself. A window is where growth is self-limited, the metal's share of the deposit is within 9 at.% of the film's, the precursor doesn't go on depositing with its residues, and no foreign solid is named. One is named only if it's favoured at the end of every dose (in unlimited growth, of the precursor's), among the elements and the incomplete set of compounds, nearly all binary, that were calculated. The face also has to hold over one atom a nm² of each of its foreign elements, even if only in whole ligands, so a solid may be favoured within a window too. Of several, the one that gains most for each of its atoms is named, though another may be more stable. All four functionals put every checked deposition from a halide, a carbonyl or RuO4 too far uphill, by about half of its enthalpy's mean size, so a lack of growth, or etching, may be false even where they agree.", "doubt": "Any metal from the precursor by itself grows at this compound face's rates, though it would soon cover the face, so such growth may be false. The precursor's carbon has no sink in the model's main runs, so any that stays shuts the face, and limits the growth by assumption. A lack of deposition by the precursor alone, or a window's upper end, is therefore no sign that it's stable. In the other limit, if its carbon can also become graphite with no barrier, which may be too easy, the precursor alone first goes on depositing at 100 °C in rev-vdW-DF2. Only bare C atoms and chains become graphite, so any other fragments can jam the face, and delay that by over 100 K.", "rev-vdW-DF2": {"outcomes": {"50 °C": "no growth of RuSi", "75 °C": "no growth of RuSi, with solid SiO2 favoured", "100 °C": "unlimited growth, off the film's composition", "125 to 275 °C": "unlimited growth, off the film's composition, with solid C favoured", "300 to 325 °C": "unlimited growth, off the film's composition", "350 to 550 °C": "unlimited growth, off the film's composition, with solid C favoured", "575 to 650 °C": "unlimited growth, off the film's composition"}, "°C": [100, 150, 200, 250, 300, 350, 400], "Ru in a cycle": [0.72, 20, 460, 6400, 57000, 190000, 140000], "Si in a cycle": [1.1, 30, 690, 9700, 86000, 290000, 210000], "Ru from the precursor alone, with no sink for its carbon": [0.4, 19, 460, 6400, 57000, 190000, 140000], "Ru from the precursor alone, if its residues can form solids, and its carbon graphite, with no barrier": [0.4, 19, 460, 6400, 57000, 190000, 140000], "C left in broken ligands by its first dose": [0, 0, 0, 0, 0, 0, 0], "at_75_°C_where_the_cycles_give_no_growth": {"left_on_each_nm2": {"Si*": 14, "Ru(CO)2*": 1.9, "Ru(CO)3*": 1.4, "CO*": 0.078}, "most_limiting_step": "CO* → CO(g), in the dose and purge of Ru3(CO)12. Its barrier on the bare face is 1.77 eV. Made ten times faster both ways, it raises the growth a few cycles later from 0.048 to 0.2, the most of 11 tried that pile up no residue. Over the last 20 of 200 more cycles the mean growth is 0.2 with that haste, and 0.048 without."}}, "r²SCAN+rVV10": {"outcomes": {"50 to 100 °C": "no growth of RuSi", "125 °C": "unlimited growth, off the film's composition, with solid SiC favoured", "150 to 300 °C": "unlimited growth, off the film's composition, with solid C favoured", "325 to 350 °C": "unlimited growth, off the film's composition", "375 to 600 °C": "unlimited growth, off the film's composition, with solid C favoured", "625 to 650 °C": "unlimited growth, off the film's composition"}, "°C": [100, 150, 200, 250, 300, 350, 400], "Ru in a cycle": [0.11, 5.8, 110, 1700, 17000, 110000, 220000], "Si in a cycle": [0.17, 8.7, 160, 2500, 25000, 170000, 330000], "Ru from the precursor alone, with no sink for its carbon": [0.064, 4.5, 110, 1700, 17000, 110000, 220000], "Ru from the precursor alone, if its residues can form solids, and its carbon graphite, with no barrier": [0.064, 4.5, 110, 1700, 17000, 110000, 220000], "C left in broken ligands by its first dose": [0, 0, 0, 0, 0, 0, 0], "at_100_°C_where_the_cycles_give_no_growth": {"left_on_each_nm2": {"Si*": 14, "Ru(CO)2*": 3.1, "Ru(CO)3*": 0.32, "CO*": 0.21}, "most_limiting_step": "CO* → CO(g), in the dose and purge of Ru3(CO)12. Its barrier on the bare face is 1.87 eV. Made ten times faster both ways, it raises the growth a few cycles later from 0.11 to 0.4, the most of 10 tried that pile up no residue. Over the last 20 of 200 more cycles the mean growth is 0.4 with that haste, and 0.11 without."}}, "optB88-vdW": {"outcomes": {"50 to 75 °C": "no growth of RuSi", "100 °C": "unlimited growth, off the film's composition, with solid SiC favoured", "125 to 250 °C": "unlimited growth, off the film's composition, with solid C favoured", "275 to 325 °C": "unlimited growth, off the film's composition", "350 to 525 °C": "unlimited growth, off the film's composition, with solid C favoured", "550 to 650 °C": "unlimited growth, off the film's composition"}, "°C": [100, 150, 200, 250, 300, 350, 400], "Ru in a cycle": [1.1, 29, 650, 8700, 74000, 200000, 140000], "Si in a cycle": [1.7, 43, 970, 13000, 110000, 290000, 210000], "Ru from the precursor alone, with no sink for its carbon": [0.65, 29, 650, 8700, 74000, 200000, 140000], "Ru from the precursor alone, if its residues can form solids, and its carbon graphite, with no barrier": [0.65, 29, 650, 8700, 74000, 200000, 140000], "C left in broken ligands by its first dose": [0, 0, 0, 0, 0, 0, 0], "at_75_°C_where_the_cycles_give_no_growth": {"left_on_each_nm2": {"Si*": 14, "Ru(CO)2*": 2.5, "Ru(CO)3*": 0.82, "CO*": 0.12}, "most_limiting_step": "CO* → CO(g), in the dose and purge of Ru3(CO)12. Its barrier on the bare face is 1.72 eV. Made ten times faster both ways, it raises the growth a few cycles later from 0.081 to 0.35, the most of 12 tried that pile up no residue. Over the last 20 of 200 more cycles the mean growth is 0.35 with that haste, and 0.081 without."}}, "RPBE": {"outcomes": {"50 °C": "no growth of RuSi", "75 to 650 °C": "unlimited growth, off the film's composition"}, "°C": [100, 150, 200, 250, 300, 350, 400], "Ru in a cycle": [12, 330, 5500, 53000, 150000, 140000, 140000], "Si in a cycle": [18, 490, 8300, 79000, 230000, 220000, 210000], "Ru from the precursor alone, with no sink for its carbon": [10, 330, 5500, 53000, 150000, 140000, 140000], "Ru from the precursor alone, if its residues can form solids, and its carbon graphite, with no barrier": [10, 330, 5500, 53000, 150000, 140000, 140000], "C left in broken ligands by its first dose": [0, 0, 0, 0, 0, 0, 0], "at_50_°C_where_the_cycles_give_no_growth": {"left_on_each_nm2": {"Si*": 12, "Ru(CO)2*": 3.5, "CO*": 0.069}, "most_limiting_step": "Ru(CO)* → Ru* + CO*, in the dose and purge of Ru3(CO)12. Its barrier on the bare face is 0.70 eV. Made ten times faster both ways, it raises the growth a few cycles later from 0.13 to 0.37, the most of 12 tried that pile up no residue. Over the last 20 of 200 more cycles the mean growth is 0.37 with that haste, and 0.13 without. It makes a bare adatom, which real growth may not need."}}, "rev-vdW-DF2, if every adsorbate crowds every other": {"50 to 650 °C": "no growth of RuSi"}}, "one_simulated_cycle": {"about": "Cycle 6 of rev-vdW-DF2's simulation at 100 °C, on each nm². Only the largest amounts are given.", "doses": [{"dose": "Ru3(CO)12", "gases_given_off_less_taken_up": {"CO(g)": 2.8, "Ru3(CO)12(g)": -0.24}, "left_after_its_purge": {"Si*": 14, "Ru(CO)2*": 2.2, "Ru(CO)3*": 0.98, "CO*": 0.39}, "change_in_solids": {"Ru2Si3(s)": 0.15}}, {"dose": "SiH4", "gases_given_off_less_taken_up": {"H2(g)": 2.1, "SiH4(g)": -1.1, "CO(g)": 0.049}, "left_after_its_purge": {"Si*": 14, "Ru(CO)2*": 1.7, "CO*": 1.1, "Ru(CO)3*": 1.1}, "change_in_solids": {"Ru2Si3(s)": 0.2}}]}, "simulated_window_up_to_400_°C": {"rev-vdW-DF2": "none", "r²SCAN+rVV10": "none", "optB88-vdW": "none", "RPBE": "none", "agreement": "No functional has one.", "rev-vdW-DF2, if every adsorbate crowds every other": "none"}}